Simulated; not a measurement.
{"material": "Pbam Ru₅Si₃(100) on P4/nmm ZrSiSe(001)", "family": "joints between two conductors", "design": {"substrate": "ZrSiSe", "film": "Ru5Si3", "fit": 1}, "method": "One abrupt interface between two stoichiometric slabs in vacuum, at 0 K, with the film strained to the substrate. Indices are on the axes of each space group's standard setting. Each crystal was relaxed beforehand in r²SCAN+rVV10 in VASP. The learned potential PET-MAD ranked its faces and endings, and with D3 chose the arrangement, and but for magnetic metals and some other magnets set the film's thinning and inner displacements and each slab's far face, which DFT holds as they are. r²SCAN+rVV10 in our DFT code (PAW, 480 eV, dipole correction) relaxed up to 6 Å on each side of the interface, and the same atoms of each slab alone, for up to three pairs of endings. The values are those of the pair with the highest work of separation less the cost of its two cuts, which is the potential's less what the bare slabs gain in DFT.", "check_against_measurements": {"summary": "The works were compared with published values for 30 pairs. The 6 pairs of solid elements, whose values rest on estimated surface energies, were 0.27 J/m² off (root mean square), but the 24 of a metal on a carbide, nitride or boride, mostly measured as liquid drops and then raised by 28% (the median by which the solid metals' calculated surface energies exceed their liquids' measured surface tensions), were 1.3 J/m² too high on average, and their differences hardly beat predicting none (1.15 against 1.26 J/m²). The work functions of 41 faces, nearly all of elements, were 0.31 eV off, and 0.11 eV too low on average. Works between other compounds, and the distance, are unchecked. About a fifth of the library was added after this comparison: most of its magnets, ordered alloys and semimetals, every crystal of over 24 atoms, and those with Pr, Nd or a noble gas.", "properties": {"work of separation": {"bar": "missed, with an error in a change of 1.18 J/m², against a bar of 0.45 and 1.44 for predicting no change", "least_change_taken_as_resolved": "1.45 J/m²"}, "contact potential": {"bar": "missed, with an error in a change of 0.41 eV, against a bar of 0.30 and 0.82 for predicting no change", "least_change_taken_as_resolved": "0.45 eV"}}}, "warnings": ["Nothing tests how far the two crystals would react in time, or whether this interface could be grown. Other faces, endings or oxygen contents can give very different values."], "caution": "Some of these results are doubtful; see the notes after them.", "substrate": {"formula": "ZrSiSe", "space_group": "P4/nmm", "lattice_lengths_A": [3.61, 3.61, 8.538], "face": "(001)", "cells_in_the_ending": 1, "outer_planes_before_relaxing": "Se, Zr at 1.0 Å", "on_the_relaxed_bare_face": "each element's outermost atom lies at a depth of 0.0 Å for Se, 1.1 Å for Zr and 3.3 Å for Si", "bare_work_function_eV": 4.9}, "film": {"formula": "Ru5Si3", "space_group": "Pbam", "lattice_lengths_A": [5.232, 9.775, 4.016], "face": "(100)", "cells_in_the_ending": 1, "outer_planes_before_relaxing": "Ru₂Si, Ru₂Si at 1.1 Å, RuSi at 1.9 Å, Ru₂Si at 2.7 Å", "on_the_relaxed_bare_face": "each element's outermost atom lies at a depth of 0.0 Å for Ru and 0.1 Å for Si", "note": "The lattice lengths are the unstrained crystal's, and the bare levels the strained film's.", "bare_work_function_eV": 4.61}, "fit": "2 cells of Ru₅Si₃(100) on 6 of ZrSiSe(001), with [001] along [120], in 78.2 Å² and 152 atoms; the film is strained by +4.1% and −4.3% in the plane and +0.8% along its normal", "values": {"work_of_separation_J_per_m2": 1.59, "shortest_distance_across_A": 2.37, "contact_potential_eV": -0.29}, "standard_errors": {"work_of_separation_J_per_m2": 0.01, "shortest_distance_across_A": 0.01}, "definitions": {"work_of_separation_J_per_m2": "The energy to part the interface into two relaxed slabs, with the film still strained.", "shortest_distance_across_A": "The shortest distance between an atom of the substrate and one of the film.", "contact_potential_eV": "The film's work function less the substrate's, on the bare faces that join.", "standard_errors": "Rough allowances for tied endings, a field in a slab, charge in r²SCAN's bands or a semimetal's gap on the k-mesh. They aren't statistical, and leave out the method's own error."}, "search": ["the learned potential PET-MAD, with D3's dispersion, relaxed 30 placings of 3 pairs of endings, and has a work of separation of 1.77 J/m² for this one", "ZrSiSe ends, before relaxing and in one cell of its face, in Se, Zr at 1.0 Å", "Ru₅Si₃ ends, before relaxing and in one cell of its face, in Ru₂Si, Ru₂Si at 1.1 Å, RuSi at 1.9 Å, Ru₂Si at 2.7 Å"], "other_endings": ["in the same DFT with Ru₅Si₃ ending in Ru₂Si, RuSi at 0.9 Å, Ru₂Si at 1.7 Å, Ru₂Si at 2.7 Å, which ranks 0.09 J/m² behind: contact potential −0.29 eV and work of separation 1.56 J/m², with a bare work function of 4.61 eV for Ru₅Si₃ and Ru–Se nearest across (its joined cell's furthest atom, of Ru, moved 0.68 Å)", "in the same DFT with Ru₅Si₃ ending in RuSi, Ru₂Si at 0.8 Å, Ru₂Si at 1.8 Å, RuSi at 2.6 Å, which ranks 0.22 J/m² behind: contact potential −0.23 eV and work of separation 1.35 J/m², with a bare work function of 4.67 eV for Ru₅Si₃ and Ru–Se nearest across (its joined cell's furthest atom, of Ru, moved 0.85 Å)", "another pair of endings ties with the first, in this ranking or in the potential's alone, so its values could have come first"], "bonding": "shortest distance across 2.37 Å (Ru–Se, the film's atom first); contacts within 1.17 times their covalent radii and 0.7 Å of both atoms' shortest: Ru–Se 14.1 per nm² at 2.37–3.01 Å, Si–Se 1.3 per nm² at 2.43 Å, Ru–Zr 2.6 per nm² at 2.98–3.17 Å, Si–Zr 1.3 per nm² at 3.34 Å", "structure": {"cell_A": [[3.61, 7.219, 0.0], [-7.219, 7.219, 0.0], [0.0, 0.0, 43.2]], "symbols": "Se Zr Si Si Zr Se Se Zr Si Si Zr Se Se Zr Si Si Zr Se Se Zr Si Si Zr Se Se Zr Si Si Zr Se Se Zr Si Si Zr Se Se Zr Si Si Zr Se Se Zr Si Si Zr Se Se Zr Si Si Zr Se Se Zr Si Si Zr Se Se Zr Si Si Zr Se Se Zr Si Si Zr Se Ru Si Si Ru Ru Ru Ru Si Ru Si Si Ru Ru Ru Ru Si Ru Si Si Ru Ru Ru Ru Si Ru Si Si Ru Ru Ru Ru Si Ru Si Si Ru Ru Ru Ru Si Ru Si Si Ru Ru Ru Ru Si Ru Si Si Ru Ru Ru Ru Si Ru Si Si Ru Ru Ru Ru Si Ru Si Si Ru Ru Ru Ru Si Ru Si Si Ru Ru Ru Ru Si", "substrate_atoms": 72, "positions_from_the_learned_potential_A": [[-1.81, 3.61, 7.21], [-3.61, 5.42, 8.34], [-0.0, 10.83, 10.49], [-1.81, 5.41, 10.49], [-1.8, 3.61, 12.64], [-3.61, 5.41, 13.67], [-1.8, 3.61, 15.84], [-3.61, 5.41, 16.87], [-0.0, 10.82, 19.01], [-1.8, 5.41, 19.0], [-1.83, 3.63, 21.15], [-3.65, 5.48, 22.0], [-1.81, 7.22, 7.21], [-3.61, 9.03, 8.34], [-3.61, 7.22, 10.49], [-1.81, 9.02, 10.49], [-1.8, 7.22, 12.64], [-3.61, 9.02, 13.67], [-1.8, 7.22, 15.84], [-3.61, 9.02, 16.87], [-3.61, 7.22, 18.99], [-1.8, 9.03, 19.01], [-1.77, 7.24, 21.1], [-3.66, 8.9, 22.24], [-1.81, 10.83, 7.21], [-3.61, 12.63, 8.34], [-3.61, 10.83, 10.49], [-1.81, 12.63, 10.49], [-1.8, 10.83, 12.64], [-3.61, 12.63, 13.67], [-1.8, 10.83, 15.84], [-3.61, 12.63, 16.87], [-3.6, 10.83, 19.03], [-1.81, 12.62, 19.0], [-1.8, 10.8, 21.17], [-3.55, 12.69, 22.35], [-5.42, 7.22, 7.21], [-0.0, 1.81, 8.34], [3.61, 7.22, 10.49], [-5.42, 9.02, 10.49], [-5.41, 7.22, 12.64], [-0.0, 1.8, 13.67], [-5.41, 7.22, 15.84], [-0.0, 1.8, 16.87], [3.59, 7.22, 19.0], [-5.41, 9.04, 19.01], [-5.45, 7.23, 21.09], [0.01, 1.84, 22.12], [1.8, 3.61, 7.21], [-0.0, 5.42, 8.34], [-0.0, 3.61, 10.49], [1.8, 5.41, 10.49], [1.8, 3.61, 12.64], [0.0, 5.41, 13.67], [1.8, 3.61, 15.84], [0.0, 5.41, 16.87], [0.0, 3.61, 19.02], [1.8, 5.41, 19.02], [-5.36, 10.85, 21.16], [-0.04, 5.4, 22.24], [1.8, 7.22, 7.21], [-0.0, 9.03, 8.34], [-0.0, 7.22, 10.49], [1.8, 9.02, 10.49], [1.8, 7.22, 12.64], [0.0, 9.02, 13.67], [1.8, 7.22, 15.84], [0.0, 9.02, 16.87], [0.01, 7.22, 19.01], [1.8, 9.02, 19.02], [1.8, 7.2, 21.15], [0.04, 8.98, 22.37], [-3.72, 8.62, 35.89], [-1.08, 3.04, 35.99], [-3.25, 6.28, 35.35], [1.12, 2.49, 35.38], [-0.87, 5.2, 35.23], [-5.54, 7.25, 34.65], [-1.48, 7.68, 34.44], [-0.52, 0.89, 34.18], [-0.92, 3.14, 33.45], [-3.54, 8.62, 33.56], [-1.25, 5.46, 32.84], [-5.66, 9.34, 32.8], [-3.59, 6.41, 32.79], [-0.77, 0.91, 31.8], [-1.15, 7.6, 31.78], [-5.74, 7.25, 31.63], [-3.61, 8.55, 30.97], [-0.91, 3.14, 30.98], [-3.28, 6.25, 30.31], [1.14, 2.34, 30.15], [-0.99, 5.33, 30.09], [-5.5, 7.13, 29.23], [-1.57, 7.76, 29.16], [-0.57, 0.85, 29.05], [-0.93, 3.15, 28.34], [-3.63, 8.56, 28.4], [-1.26, 5.46, 27.7], [-5.69, 9.38, 27.56], [-3.53, 6.35, 27.52], [-0.88, 0.96, 26.6], [-1.19, 7.49, 26.45], [-5.78, 7.28, 26.43], [-3.65, 8.62, 25.93], [-0.89, 3.17, 25.69], [-3.01, 6.2, 25.19], [-6.04, 9.44, 24.91], [-0.87, 5.29, 24.61], [-4.93, 7.01, 24.16], [-2.01, 8.03, 23.93], [-0.78, 1.01, 24.24], [-1.91, 12.23, 35.89], [0.72, 6.65, 35.99], [-1.44, 9.89, 35.35], [2.93, 6.09, 35.38], [0.93, 8.81, 35.23], [-3.73, 10.86, 34.65], [-3.28, 4.07, 34.44], [1.29, 4.5, 34.18], [0.88, 6.75, 33.45], [-1.74, 12.23, 33.56], [0.55, 9.07, 32.84], [-3.85, 12.95, 32.8], [-1.79, 10.02, 32.79], [1.03, 4.52, 31.8], [-2.96, 3.99, 31.78], [-3.93, 10.85, 31.63], [-1.81, 12.16, 30.97], [0.9, 6.75, 30.98], [-1.47, 9.86, 30.31], [2.94, 5.95, 30.15], [0.82, 8.94, 30.09], [-3.7, 10.74, 29.23], [-3.37, 4.15, 29.16], [1.24, 4.47, 29.08], [0.88, 6.76, 28.32], [-1.83, 12.15, 28.37], [0.59, 9.06, 27.67], [-3.86, 13.01, 27.55], [-1.64, 9.94, 27.54], [0.94, 4.56, 26.63], [-2.93, 3.97, 26.5], [-3.92, 10.92, 26.43], [-1.82, 12.21, 25.86], [0.94, 6.73, 25.67], [-1.56, 9.93, 25.21], [-4.09, 13.23, 24.82], [0.66, 8.94, 24.81], [-3.55, 10.66, 23.97], [-3.65, 4.21, 23.98], [1.43, 4.47, 24.32]], "relaxed_positions_A": [[-1.81, 3.61, 7.21], [-3.61, 5.42, 8.34], [-0.0, 10.83, 10.49], [-1.81, 5.41, 10.49], [-1.8, 3.61, 12.64], [-3.61, 5.41, 13.67], [-1.8, 3.61, 15.84], [-3.61, 5.41, 16.87], [-0.0, 10.82, 19.02], [-1.8, 5.4, 19.01], [-1.84, 3.64, 21.16], [-3.67, 5.46, 22.05], [-1.81, 7.22, 7.21], [-3.61, 9.03, 8.34], [-3.61, 7.22, 10.49], [-1.81, 9.02, 10.49], [-1.8, 7.22, 12.64], [-3.61, 9.02, 13.67], [-1.8, 7.22, 15.84], [-3.61, 9.02, 16.87], [-3.61, 7.22, 19.0], [-1.8, 9.03, 19.03], [-1.78, 7.24, 21.13], [-3.66, 8.87, 22.34], [-1.81, 10.83, 7.21], [-3.61, 12.63, 8.34], [-3.61, 10.83, 10.49], [-1.81, 12.63, 10.49], [-1.8, 10.83, 12.64], [-3.61, 12.63, 13.67], [-1.8, 10.83, 15.84], [-3.61, 12.63, 16.87], [-3.6, 10.83, 19.04], [-1.82, 12.62, 19.02], [-1.81, 10.81, 21.2], [-3.55, 12.7, 22.38], [-5.42, 7.22, 7.21], [-0.0, 1.81, 8.34], [3.61, 7.22, 10.49], [-5.42, 9.02, 10.49], [-5.41, 7.22, 12.64], [0.0, 1.8, 13.67], [-5.41, 7.22, 15.84], [0.0, 1.8, 16.87], [3.59, 7.21, 19.01], [-5.41, 9.05, 19.03], [-5.44, 7.23, 21.12], [-0.01, 1.83, 22.14], [1.8, 3.61, 7.21], [-0.0, 5.42, 8.34], [-0.0, 3.61, 10.49], [1.8, 5.41, 10.49], [1.8, 3.61, 12.64], [0.0, 5.41, 13.67], [1.8, 3.61, 15.84], [0.0, 5.41, 16.87], [0.0, 3.61, 19.03], [1.81, 5.41, 19.04], [-5.35, 10.85, 21.2], [-0.06, 5.41, 22.24], [1.8, 7.22, 7.21], [-0.0, 9.03, 8.34], [-0.0, 7.22, 10.49], [1.8, 9.02, 10.49], [1.8, 7.22, 12.64], [0.0, 9.02, 13.67], [1.8, 7.22, 15.84], [0.0, 9.02, 16.87], [0.01, 7.22, 19.02], [1.8, 9.03, 19.03], [1.8, 7.21, 21.15], [0.04, 8.98, 22.4], [-3.69, 8.64, 36.02], [-1.05, 3.06, 36.11], [-3.22, 6.3, 35.48], [1.16, 2.51, 35.51], [-0.84, 5.22, 35.35], [-5.51, 7.27, 34.78], [-1.44, 7.7, 34.57], [-0.49, 0.91, 34.31], [-0.89, 3.16, 33.57], [-3.51, 8.64, 33.68], [-1.22, 5.48, 32.97], [-5.63, 9.36, 32.92], [-3.56, 6.43, 32.92], [-0.74, 0.93, 31.93], [-1.12, 7.62, 31.91], [-5.7, 7.27, 31.76], [-3.58, 8.57, 31.1], [-0.87, 3.16, 31.1], [-3.24, 6.27, 30.43], [1.17, 2.36, 30.28], [-0.95, 5.35, 30.22], [-5.47, 7.15, 29.35], [-1.53, 7.78, 29.29], [-0.54, 0.87, 29.16], [-0.92, 3.16, 28.45], [-3.61, 8.59, 28.51], [-1.28, 5.48, 27.88], [-5.65, 9.48, 27.65], [-3.49, 6.39, 27.62], [-0.88, 0.97, 26.69], [-1.1, 7.45, 26.55], [-5.75, 7.31, 26.58], [-3.61, 8.64, 26.01], [-0.84, 3.21, 25.93], [-3.01, 6.17, 25.26], [-6.03, 9.5, 25.01], [-0.86, 5.19, 24.59], [-4.94, 7.08, 24.25], [-1.97, 7.95, 24.02], [-0.74, 1.06, 24.33], [-1.88, 12.25, 36.02], [0.75, 6.67, 36.11], [-1.41, 9.91, 35.48], [2.96, 6.11, 35.51], [0.96, 8.83, 35.35], [-3.7, 10.88, 34.78], [-3.25, 4.09, 34.57], [1.32, 4.52, 34.31], [0.91, 6.77, 33.57], [-1.7, 12.25, 33.68], [0.58, 9.09, 32.97], [-3.82, 12.97, 32.92], [-1.76, 10.04, 32.92], [1.06, 4.54, 31.93], [-2.93, 4.01, 31.91], [-3.9, 10.87, 31.76], [-1.78, 12.18, 31.1], [0.93, 6.77, 31.1], [-1.44, 9.88, 30.43], [2.98, 5.97, 30.28], [0.85, 8.96, 30.22], [-3.66, 10.76, 29.35], [-3.34, 4.17, 29.29], [1.29, 4.48, 29.15], [0.92, 6.78, 28.51], [-1.8, 12.17, 28.49], [0.6, 9.05, 27.8], [-3.85, 13.03, 27.65], [-1.62, 9.95, 27.64], [0.9, 4.73, 26.72], [-2.93, 3.99, 26.6], [-3.93, 10.94, 26.52], [-1.78, 12.24, 25.98], [0.93, 6.78, 25.45], [-1.6, 9.89, 25.32], [-4.03, 13.28, 24.85], [0.71, 9.05, 24.9], [-3.5, 10.68, 24.04], [-3.8, 4.21, 24.05], [1.52, 4.49, 24.41]], "largest_force_eV_per_A": 0.079}, "notes_on_the_results": {"warnings": ["ZrSiSe has few states at its Fermi level, which its faces, strain or doping can therefore move, and it's calculated without spin–orbit coupling."]}, "run_times": ["structure search with the learned potential PET-MAD and D3 (152 atoms): 326 s on 16 vCPUs (AMD EPYC).", "r²SCAN+rVV10 relaxation of a slab in our DFT code, 7 runs (72 to 152 atoms): 55 to 1,028 s each on 16 vCPUs (Intel Xeon).", "r²SCAN+rVV10 single point of a slab in our DFT code, 3 runs (152 atoms): 471 to 581 s each on 60 vCPUs (AMD EPYC, Intel Xeon).", "r²SCAN+rVV10 single point of a slab in our DFT code, 4 runs (72 to 80 atoms): 445 to 535 s each on 16 vCPUs (Intel Xeon)."]}